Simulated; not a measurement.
{"formula": "Tb3Cu4Si4", "space_group": "Immm", "property": "phonon-limited electrical resistivity", "method": {"name": "Harmonic phonons and their coupling to the electrons by linear response in r²SCAN, without spin–orbit coupling, and then the Boltzmann equation, whose result our own script scales to the converged plasma energy", "program": "our DFT code", "known_error": "In our tests it gave 0.35 to 1.6 times the measured resistivities of 37 compounds, and typically 0.85 times, but no crystal in those tests has 4f moments."}, "notes": ["The mesh of phonons stands for a supercell 12 Å wide. The electrons' smearing of 0.4 eV, with which the phonons were calculated, can hide a weak charge-density wave. For the sums over the Fermi surface, the phonons and their coupling were interpolated onto a much denser mesh.", "The resistivity that is given without an axis is the inverse of the conductivity's mean over directions, the mean free path is a mean too, and the plasma energy a root mean square.", "The 4f moments of Tb, which would scatter the carriers too, are left out.", "In our tests on 20 superconductors, λ in r²SCAN was typically 1.5 times the value inferred from experiment.", "The remaining notes are on the crystal's structure and ground state.", "A real form can lie above another if it is made at high pressure or temperature. DFT can also misrank two forms, as r²SCAN puts rutile above anatase, and hcp Co above bcc.", "Tb is calculated as trivalent, with its 4f electrons held in the core, so their moment and levels are left out. Its PAW file is pslibrary's, regenerated with an added f projector that was set by agreement with VASP."], "caution": "Some of these results are doubtful; see the notes after them.", "values": {"resistivity_300K_microohm_cm": 21, "resistivity_by_axis_300K_microohm_cm": {"a": 14, "b": 23, "c": 35}, "resistivity_rise_300K_percent_per_K": 0.37, "resistivity_77K_microohm_cm": 3.1, "resistivity_of_8nm_wire_along_best_of_three_axes_300K_microohm_cm": 32, "current_weighted_mean_free_path_300K_nm": 15, "drude_lifetime_300K_fs": 23, "electronic_thermal_conductivity_by_wiedemann_franz_300K_W_per_m_K": 35, "plasma_energy_eV": 3.2, "plasma_energy_by_axis_eV": {"a": 3.9, "b": 3.0, "c": 2.4}, "root_mean_square_fermi_speed_1e6_m_per_s": 0.57, "states_of_both_spins_at_fermi_level_per_eV_per_atom": 0.2, "electron_phonon_coupling_lambda": 0.17, "transport_electron_phonon_coupling": 0.19, "phonon_energy_below_which_half_of_the_transport_coupling_lies_meV": 16, "phonon_energy_below_which_half_of_the_resistivity_at_77K_lies_meV": 13}, "structure": {"cell": {"a": 4.137, "b": 6.521, "c": 13.692}, "sites": [["Tb", "2a", 0, 0, 0], ["Tb", "4j", 0.5, 0, 0.3692], ["Cu", "8l", 0, 0.3105, 0.3317], ["Si", "4h", 0, 0.1841, 0.5], ["Si", "4i", 0, 0, 0.2158]], "relaxed_in": "r²SCAN", "starting_structure": "a measured one from the Crystallography Open Database"}, "ground_state": {"method": "r²SCAN", "program": "our DFT code", "energy_above_hull_meV_per_atom": 13, "magnetic_order_without_4f_moments": "none"}, "notes_on_the_results": {"notes": ["In μΩ cm, the resistivity is 1207 times the transport coupling, λ_tr, over the square of the plasma energy in eV, times 0.94 for how fully 300 K excites the phonons, and times 0.99 for the rest: the current favours the states that scatter least, and the bands change within kT of the Fermi level. The rise with temperature and the value at 77 K are by Ziman's formula, which at 77 K lay 10 to 80% above the full Boltzmann equation in our tests.", "The wire is a square one along a, the best of three directions at right angles, whose walls scatter every electron diffusely. Wires in other directions may differ: in our two tests on cubic metals, they gave up to 7% more in NiAl, and about twice as much in ReO₃.", "The mean free path isn't scaled to the converged plasma energy, and its convergence with the mesh for the Fermi surface wasn't checked. With an eighth of the points on the mesh for the Fermi surface, the resistivity comes out within 1%, and the wire's differs by under 1%. The full mesh's density of states is within 3% of the converged one. The phonons' own mesh wasn't refined. The phonons were calculated directly at none of the wavevectors that would double the primitive cell, so an instability there could be missed.", "The remaining notes are on the crystal's structure and ground state.", "Another structure of this formula, one from Alexandria in space group Immm too but with its atoms arranged differently, lies 13 meV per atom below the crystal."]}, "run_times": {"this_property": ["Our DFT code, r²SCAN single point, 2 runs (11 atoms): 10 s (48 k-points) and 34 s (480 k-points) on 4 vCPUs (Intel Xeon).", "Our DFT code, r²SCAN relaxation (11 atoms, 192 k-points, 4 steps): 5 s on 16 vCPUs (AMD EPYC).", "Our DFT code, r²SCAN DFPT electron–phonon coupling with its ground state, Boltzmann resistivity and Eliashberg equations (11 atoms, 243 k-points, 9-point q-mesh, 4,608-point fine k- and q-mesh): 70 min on 60 vCPUs (Intel Xeon).", "Together these used 70 vCPU-hours."]}}